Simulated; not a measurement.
{"formula": "Sr2TaMoO6", "space_group": "P2_1/c", "property": "a calculation that gave no result", "of": {"calculation": "magnetocrystalline anisotropy", "settings": {"functional": "r2SCAN", "self-consistent": false}}, "method": {"name": "magnetocrystalline anisotropy, for the crystal as relaxed in r²SCAN+U (U = 2.7 eV on Mo)", "program": "dft"}, "notes": ["The remaining notes are on the crystal's structure and ground state.", "The gap in r²SCAN+U may be too narrow, but a U on Mo or W can also open a gap in a crystal that is really a metal.", "r²SCAN+U can choose the wrong magnetic order, or give one to a crystal that really has none."], "caution": "The crystal's structure or ground state is in some doubt; see the notes after the results.", "structure": {"cell": {"a": 5.705, "b": 5.709, "c": 9.873, "beta": 125.22}, "sites": [["Sr", "4e", 0.2466, 0.0238, 0.7504], ["Ta", "2a", 0, 0, 0], ["Mo", "2d", 0.5, 0, 0.5], ["O", "4e", 0.1783, 0.2262, 0.4682], ["O", "4e", 0.2426, 0.7113, 0.4698], ["O", "4e", 0.3016, 0.0113, 0.2421]], "relaxed_in": "r²SCAN+U (U = 2.7 eV on Mo)", "starting_structure": "a calculated one from the Alexandria database"}, "ground_state": {"method": "r²SCAN+U", "program": "dft", "energy_above_hull_meV_per_atom": 0, "magnetic_order": "antiferromagnetic"}, "notes_on_the_results": {"notes": ["The anisotropy is not settled, since second variation couldn't be solved, and self-consistent runs alone aren't made for an order of so low a symmetry. The finest k-mesh has 60 points, with a smearing of 0.05 eV.", "The remaining notes are on the crystal's structure and ground state.", "The lowest calculated mixture of competing phases rests on the fitted energy of Mo, with which that metal's compounds are usually off by 0.1 eV for each of its atoms, and seldom by over 0.3. Alloys and other metal-rich compounds of Mo are left out in r²SCAN+U, and one of them might lower the mixture."]}, "run_times": {"this_calculation": ["r²SCAN single point with force-theorem magnetic anisotropy, stopped by an error (20 atoms, 36 k-points, spin-polarised): 40 s on 16 vCPUs (AMD EPYC).", "r²SCAN single point, 2 runs (20 atoms, spin-polarised): 16 s (36 k-points) and 24 s (60 k-points) on 16 vCPUs (AMD EPYC).", "pymatgen, Ewald sums of magnetic dipoles: 1 s on 4 vCPUs (AMD EPYC).", "Together these used 21 vCPU-minutes."]}}